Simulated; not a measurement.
{"formula": "Tl2SiS3", "space_group": "P-1", "property": "doping limits", "method": {"name": "r²SCAN+rVV10 supercells of the charged native defects, at one k-point, corrected for their size, and set against HSE06's band edges", "program": "VASP 6.6.1, with our DFT code for the band edges and the permittivity, and pydefect 0.10.1 for the correction", "known_error": "Where two crystals' limits differed by 0.75 eV or more, the one with the lower value had reached the higher measured carrier density in 26 of 26 p-type pairs, mostly against three oxides, and 36 of 47 n-type ones, and in wide gaps the limits can be too hopeful by 0.7 eV or more."}, "notes": ["A limit is the Fermi level at which the first of these native defects costs nothing, and says nothing of whether a dopant dissolves or is shallow.", "The remaining notes are on the crystal's structure and ground state.", "The gap in r²SCAN+rVV10 is typically 20 to 30% too narrow, by our tests.", "With spin–orbit coupling a gap in r²SCAN+rVV10 is usually too narrow, so it needn't be nearer the real one than the gap without."], "caution": "The crystal's structure or ground state is in some doubt; see the notes after the results.", "structure": {"cell": {"a": 6.549, "b": 6.681, "c": 8.328, "alpha": 68.2, "beta": 90.86, "gamma": 68.52}, "sites": [["Tl", "2i", 0.0592, 0.1115, 0.1713], ["Tl", "2i", 0.3112, 0.2574, 0.6098], ["Si", "2i", 0.4538, 0.4318, 0.1789], ["S", "2i", 0.1277, 0.5076, 0.2269], ["S", "2i", 0.2996, 0.7474, 0.5977], ["S", "2i", 0.479, 0.7511, 0.9962]], "relaxed_in": "r²SCAN+rVV10", "starting_structure": "a calculated one from the Materials Project"}, "values": {"host_band_gap_eV": 2.64, "p_type_limit_above_valence_band_eV": -0.03, "n_type_limit_below_conduction_band_eV": null, "growth_for_these_limits": "the best for each doping"}, "ground_state": {"method": "r²SCAN+rVV10", "program": "our DFT code", "energy_above_hull_meV_per_atom": 0, "magnetic_order": "none"}, "notes_on_the_results": {"notes": ["The limits are from vacancies of Tl, Si and S; the vacancy of a whole Si₂S₆ ion; interstitial Tl, Si and S; the antisites S on Si, S on Tl, Tl on S and Si on S. Net charges are in brackets, with any spin. With its electrons paired, each is taken at its usual charges, or, if it has none, at growing charges of both signs, up to one that is too great for it, and beyond 4 only as far as its ions' full charges lead. Unpaired electrons are tried where one of those states has a level for them. A listed state needn't be the defect's stable one anywhere in the gap, and at a high charge may include carriers that the host traps beside it. No molecular ion was calculated as an interstitial. The supercell has 48 atoms, and its images lie 10.7 Å apart. There, at one mean-value k-point, away from Γ, VASP relaxed 64 defect structures with PBEsol, and then, with r²SCAN+rVV10, each defect's best at each charge that it held. A relaxation stops, often at its first step in the second functional, once it is predicted to gain under 4 meV more in the first or 8 meV in the second, and that gain is counted. One that runs out of steps may have up to 50 meV left. The size correction (after Kumagai and Oba) uses a static permittivity of 12 to 22 by axis.", "Aligned by the mean electrostatic potential, HSE06's valence-band top lies 0.21 eV below r²SCAN+rVV10's, and its conduction-band bottom 0.18 eV above r²SCAN+rVV10's, whose gap is 2.25 eV with the supercell's settings. These values leave out spin–orbit coupling, which narrows the ground state's gap by 0.13 eV. HSE06 can make a gap this wide too narrow, and both limits too hopeful. In our tests the limits were up to 0.7 eV too hopeful in main-group oxides and nitrides, and the gaps fell shortest in salts, while those of titanates and a tantalate were about right. The chemical potentials are bounded by the crystal's competing phases, calculated in our DFT code with r²SCAN+rVV10 at 0 K. Any lower form of its own formula is ignored.", "p-type limit: −0.03 eV, counted from the valence-band top into the gap, and so inside the band. Only with the Fermi level there would interstitial Tl (3+) cost nothing. In a gap this wide, the error in that edge leaves it open whether p-type doping is hindered. This is in the growth that favours p-type doping most, with chemical potentials, counted from the elements at 0 K, of −0.84 eV for Tl, −2.46 eV for Si and 0.00 eV for S, in equilibrium with elemental S and solid Tl₂Si₂S₅ from OQMD. The limit depends on how stable solid Tl₂Si₂S₅ really is, for which only a predicted structure was used.", "In that growth, with the Fermi level at the valence-band top, the formation energies, in the order in which the donors would pin it, are 0.10 eV for interstitial Tl (3+), 0.21 eV for interstitial Tl (2+, spin 1/2), 0.72 eV for the Si₂S₆ vacancy (4+), 0.65 eV for Tl on S (3+), 0.34 eV for interstitial Tl (+), 1.41 eV for interstitial Si (4+), 0.75 eV for S on Tl (2+, spin 1/2), 0.39 eV for S on Tl (+), 0.86 eV for S on Si (2+), 0.89 eV for the S vacancy (2+), 1.40 eV for S on Tl (3+), 1.90 eV for interstitial Si (3+, spin 1/2), 1.34 eV for Tl on S (2+, spin 1/2), 2.44 eV for the Si₂S₆ vacancy (3+, spin 1/2), 0.94 eV for S on Si (+, spin 1/2), 2.01 eV for the S vacancy (+, spin 1/2) and 2.05 eV for Tl on S (+). Where a defect costs more at a greater charge, by these energies it never takes that charge with the Fermi level in the gap. Interstitial Tl (3+) has 3 S at 2.57 to 2.65 Å and 1 Tl at 2.90 Å, and 2 Tl atoms have moved 0.7 Å away from it.", "n-type limit: not settled, since the whole cell rearranged around interstitial S (2−), which might pin first. The structures that did settle put it at 0.39 eV or more, counted from the conduction-band bottom into the gap. With the Fermi level at that value, the Tl vacancy (−) costs nothing. This is with chemical potentials, counted from the elements at 0 K, of −0.08 eV for Tl, 0.00 eV for Si and −1.33 eV for S, in equilibrium with elemental Si and solid Tl₄SiS₄ from the Materials Project.", "In that growth, with the Fermi level at the conduction-band bottom, the formation energies, in the order in which the acceptors would pin it, are −0.39 eV for the Tl vacancy (−), −1.19 eV for the Si vacancy (4−), 0.11 eV for the Si vacancy (3−, spin 1/2), 0.24 eV for Si on S (2−), 1.09 eV for Tl on S (3−), 0.81 eV for the S vacancy (2−), 1.10 eV for Tl on S (2−, spin 1/2), 1.11 eV for Si on S (−, spin 1/2), 1.13 eV for the S vacancy (−, spin 1/2) and 1.23 eV for Tl on S (−). Around the Tl vacancy (−), its 7 nearest S (at first 2.98 to 3.51 Å away) move by under 0.05 Å on average, and its nearest Si (at first 3.59 Å away) moves by under 0.05 Å on average.", "A hole or an electron in a wide orbital that is made of a band's own states is taken to move with that band's edge from r²SCAN to HSE06. The formation energies above include that change, which is 0.21 eV for S on Tl (2+, spin 1/2).", "The remaining notes are on the crystal's structure and ground state.", "Learned potentials relaxed some other structures of this formula and put them higher, and DFT didn't calculate them, so one may still be lower."]}, "run_times": {"this_property": ["Our DFT code, r²SCAN single point (12 atoms, 36 k-points): 9 s on 4 vCPUs (AMD EPYC).", "Our DFT code, r²SCAN single point (12 atoms, 120 k-points): 8 s on 16 vCPUs (AMD EPYC).", "Our DFT code, r²SCAN single point with band energies, 2 runs (12 atoms, 36 k-points): 6 s (bands at 53 k-points) and 10 s (bands at 102 k-points) on 16 vCPUs (AMD EPYC).", "Our DFT code, r²SCAN single point with band energies, 2 runs (12 atoms, 36 k-points): 12 s (bands at 15 k-points) and 16 s (bands at 30 k-points) on 4 vCPUs (AMD EPYC).", "Our DFT code, HSE06 single point with band energies (12 atoms, 36 k-points, bands at 4 k-points): 2.4 min on 16 vCPUs (AMD EPYC).", "Our DFT code, r²SCAN single point with band energies (12 atoms, 60 k-points, bands at 4 k-points): 11 s on 4 vCPUs (AMD EPYC).", "Our DFT code, r²SCAN DFPT Γ-point phonons, permittivity and Born charges with their ground state (12 atoms, 48 k-points, further k-points of its own for the field's response): 44 s on 16 vCPUs (AMD EPYC).", "Our DFT code, r²SCAN DFPT Γ-point phonons with their ground state (12 atoms, 210 k-points): 83 s on 16 vCPUs (AMD EPYC).", "pydefect, finite-size charge corrections, 91 runs: 2 to 3 s each on 4 vCPUs, summing to 3.7 min.", "Our DFT code, r²SCAN DFPT permittivity and Born charges with their ground state (12 atoms, 48 k-points, further k-points of its own for the field's response): 36 s on 16 vCPUs (AMD EPYC).", "Our DFT code, RPA@r²SCAN dielectric matrix at one q-point with its ground state (12 atoms, 4 k-points, 1,293 empty bands, 150 eV screening cutoff): 40 s on 16 vCPUs (AMD EPYC).", "Our DFT code, DD-RSH-CAM single point (12 atoms, 36 k-points): 63 s on 16 vCPUs (AMD EPYC).", "Our DFT code, DD-RSH-CAM's screened stand-in single point with band energies (12 atoms, 36 k-points, bands at 4 k-points): 1.9 min on 16 vCPUs (AMD EPYC).", "Its runs, timed or not, include those on the perfect crystal, and any on an element, but not those behind its hull of competing phases."]}}